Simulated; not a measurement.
{"formula": "ZnTe", "space_group": "P6_3mc", "property": "point defect", "of": {"defect": "Zn vacancy"}, "method": {"name": "r²SCAN+rVV10 supercell at one k-point, searched from several starting structures in PBEsol, corrected for its size, and set against HSE06's band edges", "program": "VASP 6.6.1, with our DFT code for the band edges and the permittivity, and pydefect 0.10.1 for the correction", "known_error": "This sort of defect wasn't checked systematically, but donors' levels deeper than 0.1 eV were 0.4 eV from measured ones on average, and anion vacancies' 0.6 eV; formation energies were 0.5 eV off for Schottky and Frenkel pairs, nearly all in halides, and a like calculation of neutral oxygen vacancies was 0.8 eV off."}, "notes": ["Charges from +4 to −2 were calculated, in a supercell of 48 atoms whose images lie 11.1 Å apart. There, at one mean-value k-point, away from Γ, VASP relaxed 29 defect structures with PBEsol, and then, with r²SCAN+rVV10, the best at each charge that the defect held. A relaxation stops, often at its first step in the second functional, once it is predicted to gain under 4 meV more in the first or 8 meV in the second, and that gain is counted. One that runs out of steps may have up to 50 meV left. The size correction (after Kumagai and Oba) uses a static permittivity of 9.8 to 10.3 by axis.", "The remaining notes are on the crystal's structure and ground state.", "A real form can lie above another if it is made at high pressure or temperature. DFT can also misrank two forms, as r²SCAN puts rutile above anatase, and hcp Co above bcc.", "The gap in r²SCAN+rVV10 is typically 20 to 30% too narrow, by our tests.", "With spin–orbit coupling a gap in r²SCAN+rVV10 is usually too narrow, so it needn't be nearer the real one than the gap without."], "caution": "Some of these results are doubtful; see the notes after them.", "structure": {"cell": {"a": 4.288, "c": 7.065}, "sites": [["Zn", "2b", "1/3", "2/3", 0], ["Te", "2b", "1/3", "2/3", 0.3732]], "relaxed_in": "r²SCAN+rVV10", "starting_structure": "a measured one from the Crystallography Open Database"}, "values": {"host_band_gap_eV": 2.34, "stable_charges": [0, -1, -2], "transition_levels": [{"charges": "0/-1", "above_valence_band_eV": 0.03, "below_conduction_band_eV": 2.31, "kind": "probably a shallow acceptor"}, {"charges": "-1/-2", "above_valence_band_eV": 0.38, "below_conduction_band_eV": 1.96}], "formation_energy_with_fermi_level_at_valence_band_top_eV": {"+2": 2.64, "0": 2.06, "-1": 2.09, "-2": 2.47}, "formation_energy_with_fermi_level_in_mid_gap_eV": 0.12, "growth_for_these_energies": {"favours_the_defect": "most", "chemical_potentials_from_elements_at_0_K_eV": {"Zn": -1.06}, "in_equilibrium_with": ["elemental Te"]}, "opposite_growth": {"chemical_potentials_from_elements_at_0_K_eV": {"Zn": 0.0}, "in_equilibrium_with": ["elemental Zn"], "adds_to_formation_energy_eV": 1.06}, "unpaired_electrons": {"0": null, "-1": 1, "-2": 0}}, "ground_state": {"method": "r²SCAN+rVV10", "program": "our DFT code", "energy_above_hull_meV_per_atom": 6, "magnetic_order": "none"}, "notes_on_the_results": {"notes": ["Aligned by the mean electrostatic potential, HSE06's valence-band top lies 0.25 eV below r²SCAN+rVV10's, and its conduction-band bottom 0.22 eV above r²SCAN+rVV10's, whose gap is 1.88 eV with the supercell's settings. These values leave out spin–orbit coupling, which narrows the ground state's gap by 0.28 eV. Unless it is said below, a deep level stays put while those edges move, so its depth changes by that edge's shift.", "No positive state was found to be stable in the gap (though the crossing (+2/0) lies only 0.29 eV inside the valence band). At a charge of 0 and −1 the hole has a wide orbital made of the band's own states, so that hole's energy is counted from the valence-band top, and moves with it from r²SCAN to HSE06.", "At a charge of −2, its 4 nearest Te (at first 2.63 Å away) move about 0.15 Å inwards. At a charge of −1, with one unpaired electron, its 4 nearest Te (at first 2.63 Å away) move about 0.15 Å inwards. At a charge of 0, its 4 nearest Te (at first 2.63 Å away) move about 0.2 Å inwards.", "At a charge of +2 it or the atoms near it can rearrange, but the best such structure that was found misses being stable by 0.58 eV where it comes nearest: one Te atom nearby moves 3.1 Å, into the empty site, and then has 3 Te at 2.86 to 2.92 Å.", "The following capture's numbers are only for information, and aren't settled, since a carrier has a wide orbital, which so small a cell confines. At a charge of −1 the defect can capture an electron from the conduction-band bottom, which frees 1.96 eV. The atoms then move, by 1.5 amu^½ Å in mass-weighted distance, and give 0.07 eV to phonons, so the emission peaks at 1.89 eV. Of that relaxation, 0.04 eV is the correction for the cell's size, mostly for the ions' polarisation beyond it. The motion and its forces are only those within the cell. They relax too little within the cell for the phonons' energy to be told from noise, but by a classical estimate the band is 0.14 eV wide at half its height at 300 K. As it came, that energy is 19 meV, for a Huang–Rhys factor of 3.8, which is only for information. The two states' parabolas cross 12.2 eV up, which is the classical barrier to capture without light. Any error in HSE06's gap passes into these energies.", "At a charge of 0 or above, the vacancy's holes can bond the anions around it in many ways. So further starting structures brought those anions together, or moved one towards the empty site. The most promising new structures, if any, were also relaxed in r²SCAN+rVV10, and count where it finds them clearly lower. A still lower one isn't ruled out. The spin isn't settled, since with two unpaired electrons the charge of 0 lies only about 0.01 eV higher than with none.", "With the Fermi level at the valence-band top, the formation energy is 3.52 eV at a charge of +4, 2.86 eV at +3 and 3.58 eV at +1. By these runs those charges are never stable, and in a larger cell the defect may not keep them.", "With the Fermi level less than 1.11 eV below the conduction-band bottom its energy is below zero, so it would form until it had pushed the Fermi level back.", "The level (0/−1) is probably shallow, since nearly all of its depth is the correction for the cell's size. Each charge's spin was chosen at a k-point that splits degenerate levels, and in PBEsol unless another came close there, so a higher one may be the true one. Only the nearest neighbours are listed, so longer bonds may be left out.", "The remaining notes are on the crystal's structure and ground state.", "The crystal lies 6 meV per atom above another structure of this formula, a measured one (COD 1540181) in space group F-43m."]}, "run_times": {"this_property": ["Our DFT code, r²SCAN single point, 2 runs (4 atoms): 5 s (108 k-points) and 8 s (486 k-points) on 4 vCPUs (AMD EPYC).", "Our DFT code, r²SCAN single point with band energies, 3 runs (4 atoms): from 5 s (108 k-points, bands at 3 k-points) to 9 s (108 k-points, bands at 64 k-points) on 4 vCPUs (AMD EPYC), summing to 21 s.", "Our DFT code, HSE06 single point with band energies (4 atoms, 108 k-points, bands at 2 k-points): 36 s on 16 vCPUs (AMD EPYC).", "Our DFT code, r²SCAN DFPT Γ-point phonons, permittivity and Born charges with their ground state (4 atoms, 196 k-points, 600-point k-mesh for the density and further k-points of its own for the field's response): 79 s on 4 vCPUs (AMD EPYC).", "pydefect, finite-size charge corrections, 29 runs: 2 to 3 s each on 4 vCPUs, summing to 63 s.", "Its runs, timed or not, include those on the perfect crystal, and any on an element, but not those behind its hull of competing phases."]}}